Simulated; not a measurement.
{"formula": "CaZn11Ga", "space_group": "C2/m", "property": "orbital make-up of the electronic states", "method": {"name": "r²SCAN, with Löwdin's projections of the states", "program": "our DFT code", "known_error": "In our tests on 61 crystals, our DFT code and VASP agreed within 0.05 eV on a centre and 1 point on a share nine times in ten, but another choice of orbitals often changes a share by 10 to 60% of itself, and typically moves a centre by 0.1 eV, or by 0.3 for an early metal's d and 0.7 for a metal's p."}, "notes": ["Our DFT code projects the states on free atoms' orbitals, made orthogonal by Löwdin's method, and our own script averages over energy, so counts and shares are approximate.", "A shell's centre is the mean energy of the middle 80% of its filled states, over all its element's atoms, and its marks are the means around their 10% and 90% points. Its count includes its share of the bonds, so a formally empty shell has one too.", "In our tests against measurement (in arXiv:1505.05245 and arXiv:2007.11150), r²SCAN put the d states of Zn and Cd 1.6 to 3.2 eV too high.", "Energies are from the Fermi level, and states are counted down to −17 eV. A shell may have gaps between its marks, so its centre is a mean and needn't be a level. Weight in a distant band can pull a mark far out, and the centre too.", "Densities of states are of both spins, and are converged to about 5%, except beside narrow peaks and in dips. Those at the Fermi level are averaged over about 0.1 eV, so beside a steep edge they take in its tail.", "The empty d shell of Ca is projected on for the shares, and not for the counts.", "The d shell of Ca is wide enough to take in part of the neighbours' states, so its weight at the Fermi level can be too high."], "caution": "Some of these results are doubtful; see the notes after them.", "values": {"filled_shells": {"Zn 3d": {"electrons_per_atom": 10.0, "centre_eV": -7.83, "lower_mark_eV": -8.5, "upper_mark_eV": -7.3}, "Ga 4s": {"electrons_per_atom": 1.6, "centre_eV": -7.16, "lower_mark_eV": -10.4, "upper_mark_eV": -2.1}, "Ga 4p": {"electrons_per_atom": 3.6, "centre_eV": -3.96, "lower_mark_eV": -8.3, "upper_mark_eV": -0.9}}, "states_at_the_fermi_level_per_eV_per_atom": 0.2, "mean_states_per_eV_per_atom_in_ranges_from_the_fermi_level": {"−1.5 to 0 eV": 0.29, "−0.3 to 0 eV": 0.22, "0 to 0.3 eV": 0.2, "0 to 1.5 eV": 0.23}, "shares_at_the_fermi_level_percent": {"Ca 3d": 16, "Ga 4p": 9, "Zn 3d": 2, "Ga 4s": 1, "the rest": 71}, "states_at_the_fermi_level_per_eV_per_atom_of_its_element": {"Ca 3d": 0.41, "Zn 3d": 0.006, "Ga 4s": 0.034, "Ga 4p": 0.24}}, "structure": {"cell": {"a": 5.195, "b": 12.462, "c": 6.749, "beta": 112.45}, "sites": [["Ca", "2a", 0, 0, 0], ["Zn", "2c", 0, 0, 0.5], ["Zn", "4e", 0.25, 0.25, 0], ["Zn", "8j", 0.1126, 0.389, 0.2192], ["Zn", "8j", 0.1644, 0.1791, 0.3542], ["Ga", "2d", 0, 0.5, 0.5]], "relaxed_in": "r²SCAN", "starting_structure": "a calculated one from the Alexandria database"}, "ground_state": {"method": "r²SCAN", "program": "our DFT code", "energy_above_hull_meV_per_atom": 61, "magnetic_order": "none"}, "notes_on_the_results": {"notes": ["Within 1.5 eV of the Fermi level the density of states, per eV and atom and averaged over about 0.1 eV, is highest (0.38) at −0.60 eV. Within 1.5 eV of the Fermi level it is lowest (0.19) at +0.10 eV.", "The rest of the states lies in shells that aren't named, such as most elements' outer s, or in no orbital, as between the atoms. At the Fermi level it is so large that the named shells are a poor description. Most metals' empty p shells aren't projected on, so their neighbours' counts and shares take in part of that weight."]}, "run_times": {"this_property": ["Our DFT code, r²SCAN single point with density of states, 2 runs (13 atoms, 384 k-points, 2,475-point k-mesh for the density of states): 66 to 81 s each on 16 vCPUs (AMD EPYC).", "Of these, the runs added for the analysis of the shells (methods run: r²SCAN) used 22 vCPU-minutes.", "Of these, the runs added for the analysis of the Fermi level (methods run: r²SCAN) used 18 vCPU-minutes.", "A calculation may also rest on runs that weren't added for it."]}}